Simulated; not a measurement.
{"formula": "Sc3CuAl3Si2", "space_group": "P-62m", "property": "relaxed structure and formation energy", "method": {"name": "r²SCAN", "program": "dft", "known_error": "On alloys and other crystals with few anions or none in our tests, it missed measured formation enthalpies by 0.05 eV per atom and volumes by 1.5% on average. Its competing phases and elements may have used one too. Put on one zero, their energies agreed within 0.13 meV per atom in nine of ten, but about one magnetic run in fifty ended in another state."}, "notes": ["A learned potential took the relaxation's first steps, and DFT finished it. No distortion of lower symmetry was looked for, except any that an order of spins or orbitals brings, so the crystal may be unstable against one.", "The hull is built from a list of measured and predicted phases of these elements, in the same method. Most of those were relaxed by a learned potential and then loosely by DFT, which in a few left the potential's cell as it was.", "In our tests the cohesive energies of 22 transition metals missed by 0.4 eV per atom on average, and a compound carries its elements' errors in proportion.", "The states at the Fermi level are averaged over about 0.1 eV.", "The formation energy is relative to hcp Sc (ferromagnetic in r²SCAN, unlike the real metal; the moments lower that metal by about 40 meV per Sc atom), fcc Cu, fcc Al and diamond Si.", "Our list of phases has no other structure of this formula, so none was compared."], "structure": {"cell": {"a": 6.637, "c": 3.945}, "sites": [["Sc", "3f", 0.4084, 0, 0], ["Cu", "1a", 0, 0, 0], ["Al", "3g", 0.7589, 0, 0.5], ["Si", "2d", "1/3", "2/3", 0.5]], "relaxed_in": "r²SCAN", "before_relaxation": {"source": "a calculated one from the Alexandria database", "space_group": "P-62m", "cell": {"a": 6.677, "c": 3.948}, "sites": [["Sc", "3f", 0.4088, 0, 0], ["Cu", "1a", 0, 0, 0], ["Al", "3g", 0.7579, 0, 0.5], ["Si", "2d", "1/3", "2/3", 0.5]]}}, "values": {"formation_energy_eV_per_atom": -0.664, "energy_above_hull_meV_per_atom": 0, "cohesive_energy_eV_per_atom": 4.67, "band_gap_eV": 0.0, "states_at_fermi_level_per_eV_per_atom": 0.44, "unenhanced_sommerfeld_coefficient_mJ_per_K2_per_mol_of_atoms": 1.03, "density_g_per_cm3": 3.7, "volume_Å3_per_atom": 16.72, "magnetic_order": "none", "dimensions_of_bonding": 3, "is_polar": false, "nearest_neighbours_Å": {"Cu–Al": 2.54, "Al–Si": 2.57, "Sc–Cu": 2.71}, "neighbours": {"Sc": "1 Cu at 2.71 Å, 4 Si at 2.82 Å, 6 Al (2 at 3.05 and 4 at 3.08 Å) and 4 Sc at 3.48 Å", "Cu": "6 Al at 2.54 Å and 3 Sc at 2.71 Å", "Al": "2 Cu at 2.54 Å, 2 Si at 2.57 Å, 2 Al at 2.77 Å and 6 Sc (2 at 3.05 and 4 at 3.08 Å)", "Si": "3 Al at 2.57 Å and 6 Sc at 2.82 Å"}, "shortest_distances_of_other_pairs_Å": {"Si–Si": 3.83, "Cu–Cu": 3.94}, "lowest_mixture_of_other_formulas": [{"formula": "ScAl3", "space_group": "Pm-3m", "share_of_atoms": 0.444, "formation_energy_eV_per_atom": -0.481, "structure_is_from": "the Materials Project"}, {"formula": "ScCuSi", "space_group": "P-62m", "share_of_atoms": 0.333, "formation_energy_eV_per_atom": -0.696, "structure_is_from": "the Materials Project"}, {"formula": "ScSi", "space_group": "Cmcm", "share_of_atoms": 0.222, "formation_energy_eV_per_atom": -0.87, "structure_is_from": "the Materials Project"}], "energy_above_that_mixture_meV_per_atom": -25}, "notes_on_the_results": {"notes": ["The relaxed crystal is itself among the listed phases, one from Alexandria.", "No lower state came from starting with parallel or opposed spins."]}, "run_times": {"relaxation_and_ground_state": ["The learned potential PET-MAD, first guess at the structure, which DFT may not use (9 atoms): 14 s on 4 vCPUs (Intel Xeon).", "r²SCAN single point, 11 runs: from 8 s (9 atoms, 243 k-points, light settings) to 32 s (18 atoms, 135 k-points, spin-polarised, light settings) on 4 vCPUs (AMD EPYC), summing to 2.8 min.", "r²SCAN single point, 3 runs (18 atoms, spin-polarised, light settings): from 21 s to 27 s (both of those: 180 k-points) on 16 vCPUs (AMD EPYC), summing to 71 s.", "r²SCAN relaxation (9 atoms, 360 k-points, 5 steps): 28 s on 4 vCPUs (AMD EPYC).", "r²SCAN relaxation (9 atoms, 832 k-points, 5 steps): 14 s on 16 vCPUs (AMD EPYC).", "r²SCAN single point with band energies (9 atoms, 360 k-points, bands at 144 k-points): 9 s on 16 vCPUs (AMD EPYC).", "Together these used 39 vCPU-minutes."]}}